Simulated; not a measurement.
{"formula": "Cd2P6O17", "space_group": "P2_1/c", "property": "point defect", "of": {"defect": "S on O's site", "site": ["O", "4e", 0.4503, 0.6396, 0.5841]}, "method": {"name": "HSE06 supercell at one k-point, with the atoms held where r²SCAN left them after a search in PBEsol, and corrected for its size", "program": "VASP 6.6.1, with our DFT code for the band gap and the permittivities, and pydefect 0.10.1 for the correction"}, "notes": ["An electron that might trap itself beside it wasn't sought. Only the nearest neighbours are listed, so longer bonds may be left out.", "The remaining notes are on the crystal's structure and ground state.", "The gap in r²SCAN is typically 20 to 30% too narrow, by our tests."], "caution": "Some of these results are doubtful; see the notes after them.", "values": {"host_band_gap_eV": 6.45, "stable_charges": [2, 0], "transition_levels": [{"charges": "+2/0", "above_valence_band_eV": 1.36, "below_conduction_band_eV": 5.09}]}, "structure": {"cell": {"a": 5.518, "b": 18.145, "c": 7.64, "beta": 111.66}, "sites": [["Cd", "4e", 0.4042, 0.0722, 0.6421], ["P", "4e", 0.0064, 0.0299, 0.1948], ["P", "4e", 0.2123, 0.6773, 0.0269], ["P", "4e", 0.2354, 0.6689, 0.4216], ["O", "2a", 0, 0, 0], ["O", "4e", 0.0115, 0.1178, 0.1578], ["O", "4e", 0.0136, 0.1275, 0.5345], ["O", "4e", 0.1019, 0.7402, 0.4605], ["O", "4e", 0.2392, 0.5117, 0.279], ["O", "4e", 0.2654, 0.0113, 0.3423], ["O", "4e", 0.3228, 0.6875, 0.2538], ["O", "4e", 0.442, 0.6651, 0.9751], ["O", "4e", 0.4503, 0.6396, 0.5841]], "relaxed_in": "r²SCAN", "starting_structure": "a measured one from the Crystallography Open Database"}, "ground_state": {"method": "r²SCAN", "program": "our DFT code", "energy_above_hull_meV_per_atom": 2, "magnetic_order": "none"}, "notes_on_the_results": {"notes": ["By its imaginary polar vibration the perfect crystal would distort at 0 K, and these numbers are for the undistorted form.", "Charges from +2 to −2 were calculated, in a supercell of 150 atoms whose images lie 10.9 Å apart. There, at one mean-value k-point, away from Γ, VASP relaxed 17 defect structures with PBEsol, and then, with r²SCAN, the best at each charge that the defect held. A relaxation stops, often at its first step in the second functional, once it is predicted to gain under 4 meV more in the first or 8 meV in the second, and that gain is counted. One that runs out of steps may have up to 50 meV left. The size correction (after Kumagai and Oba) uses a static permittivity taken as 4.6 to 8.6 by axis. In our DFT code's perturbation theory with r²SCAN a polar vibration is imaginary, at 31i cm⁻¹, so the crystal has no static permittivity of its own, and that vibration is taken as real and very soft. Of three sites it is on the one that is lowest at a charge of 0, by 0.39 and 0.94 eV in PBEsol. Its other charges were started only there, and on another site its levels may differ. Of the nine sites that O has, only three were calculated.", "VASP then ran HSE06 on three of the defect's structures and on the perfect cell, with the atoms held. Those are the states that were stable in r²SCAN or might become so, and the hybrid hasn't tested any other charge. The valence-band top is the perfect cell's highest level, moved by r²SCAN's step from its k-point to the true top, and the gap of 6.4 eV is HSE06's by our DFT code.", "As the Fermi level rises through the gap, the defect's charge goes from +2 to 0. (+2/0) lies 1.36 eV above the valence-band top and 5.09 eV below the conduction-band bottom. It takes more than one electron at once (negative U), and there the charge +1 lies 0.13 eV higher. No negative state was found to be stable in the gap.", "Counting from the valence-band top, the study from r²SCAN's energies, in the same gap, has (+2/+1) at 1.23 eV; (+1/0) at 1.31 eV.", "At a charge of 0, it has 1 P at 1.91 Å and 1 Cd at 2.66 Å, where O had 1 P at 1.46 Å and 1 Cd at 2.30 Å, and lies 0.7 Å off the site. At a charge of +2, it has 1 O at 1.70 Å, where O had 1 P at 1.46 Å (of which 1 P is now 2.08 Å away), and lies 1.1 Å off the site, and one O atom has moved 1.0 Å off its site.", "HSE06 often makes so wide a gap too narrow, by a few tenths of an eV or, in the widest, by over 2 eV, so levels may lie further from one edge or both than is given, and one just inside the true gap may be missed."], "on_the_method": {"known_error": "This sort of defect wasn't checked systematically, but donors' levels deeper than 0.1 eV were 0.3 eV from measured ones on average, and anion vacancies' 0.5 eV."}}, "run_times": {"this_property": ["Our DFT code, r²SCAN single point (50 atoms, 16 k-points): 8 s on 16 vCPUs (AMD EPYC).", "Our DFT code, HSE06 single point with band energies (50 atoms, 10 k-points, bands at 3 k-points): 4.5 min on 32 vCPUs (Intel Xeon).", "Our DFT code, r²SCAN single point with band energies (50 atoms, 24 k-points, bands at 4 k-points): 15 s on 16 vCPUs (AMD EPYC).", "Our DFT code, r²SCAN DFPT Γ-point phonons, permittivity and Born charges with their ground state (50 atoms, 16 k-points, further k-points of its own for the field's response): 6.1 min on 16 vCPUs (Intel Xeon).", "pydefect, finite-size charge corrections, 16 runs: 2 to 4 s each on 4 vCPUs (AMD EPYC), summing to 42 s.", "Its runs, timed or not, include those on the perfect crystal, and the semilocal search for the defect's structures."]}}